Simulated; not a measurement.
{"formula": "YAg3S3", "space_group": "R-3", "property": "large polarons", "method": {"name": "r²SCAN, by Fröhlich's model and Feynman's solution of it, from the band masses, the Born charges and the vibrations at Γ", "program": "dft", "known_error": "In our tests on six simple semiconductors and halides, the electrons' coupling lay within 20% of the value that follows from measurements in five (listed by Devreese, arXiv:cond-mat/0004497) and was half of it in CuCl (whose measured phonon we took from memory), and holes, edges of d or f bands and compounds of Pb, Bi or Po weren't tested."}, "notes": ["Masses are in electron masses, at the polar phonons' energy from each band edge, and α is the Fröhlich coupling. The model leaves out short-range forces, which can trap a carrier whatever its α.", "Here k is in the reciprocal vectors of the cell that is given.", "The remaining notes are on the crystal's structure and ground state.", "r²SCAN puts Cu's and Ag's filled d levels too high, so such a compound's gap is typically 0.6 to 1.1 eV too narrow, and can close."], "caution": "The crystal's structure or ground state is in some doubt; see the notes after the results.", "structure": {"cell": {"a": 7.231, "c": 19.926}, "sites": [["Ag", "18f", 0.0065, 0.2448, 0.1162], ["Y", "6c", 0, 0, 0.3368], ["S", "18f", 0.0065, 0.388, 0.9207]], "relaxed_in": "r²SCAN", "starting_structure": "a calculated one from the Alexandria database"}, "values": {"electron_frohlich_coupling": 1.32, "electron_polaron_binding_meV": 31, "electron_polaron_mass_m_e": 0.46, "hole_frohlich_coupling": 1.83, "hole_polaron_binding_meV": 44, "hole_polaron_mass_m_e": 1.0, "mean_longitudinal_polar_phonon_meV": 23}, "ground_state": {"method": "r²SCAN", "program": "dft", "energy_above_hull_meV_per_atom": 31, "magnetic_order": "none"}, "notes_on_the_results": {"notes": ["ε∞ is 7.49 and ε₀ is 24.1, and 1/ε∞ − 1/ε₀, as a mean over directions, is 0.0874. The longitudinal polar modes that screen most lie between 7 and 37 meV. One mean stands for them only roughly.", "Electrons, at Γ: the conductivity mass is 0.34, and α uses ⟨√m⟩² = 0.37. Summed over the polar modes, α is 1.32, and with a mean phonon of 23 meV the length √(ħ/2mω) is 21.1 Å. The polaron is bound by 31.2 meV, and its mass is 0.46. With the band's anisotropy, the coupling is taken to add to the polaron's mass as α = 1.55 would in a round band.", "Holes, at Γ: the conductivity mass is 0.56, and α uses ⟨√m⟩² = 0.77. Summed over the polar modes, α is 1.83, and with a mean phonon of 24 meV the length √(ħ/2mω) is 14.4 Å. The polaron is bound by 44.4 meV, and its mass is 1.0. With the band's anisotropy, the coupling is taken to add to the polaron's mass as α = 2.97 would in a round band. By direction and band, the masses run from about 0.22 to 1.9 or more, so one mass stands for them only roughly. Another valley at the zone-boundary point k = (0, 0.5, 1), 0.06 eV further from the gap, is left out.", "The remaining notes are on the crystal's structure and ground state.", "The crystal's relaxation moved far from the starting structure."]}, "run_times": {"this_property": ["r²SCAN DFPT Γ-point phonons, permittivity and Born charges with their ground state (14 atoms, 4×4×4 k-mesh, further k-points of its own for the field's response): 49 s on 16 vCPUs (AMD EPYC).", "r²SCAN DFPT Γ-point phonons with their ground state (14 atoms, 6×6×6 k-mesh): 49 s on 16 vCPUs (AMD EPYC).", "r²SCAN single point with band energies (14 atoms, 50 k-points, bands at 77 k-points): 6 s on 16 vCPUs (AMD EPYC).", "r²SCAN single point with band energies, 3 runs (14 atoms, 50 k-points): from 18 s (bands at 7 k-points) to 27 s (bands at 23 k-points) on 4 vCPUs (Intel Xeon), summing to 69 s.", "Together these used 32 vCPU-minutes."]}}